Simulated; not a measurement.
{"formula": "Ba2PmInS5", "space_group": "Cmc2_1", "property": "refractive index and optical absorption", "method": {"name": "r²SCAN+rVV10 by independent particles, moved to HSE06's gap, without excitons, local fields, phonons or spin–orbit coupling", "program": "our DFT code", "known_error": "We have no test with 4f electrons held in the core, and in our tests on 54 other crystals with direct gaps over 1.2 eV, it missed the refractive index measured below the gap by 3% on average."}, "notes": ["The 4f electrons of Pm are held in the core, so every transition from or to them is missing, and the real crystal can absorb light below these onsets.", "Spin–orbit coupling, which is left out, may lower the onsets.", "The onsets share the error of HSE06's gap. In our tests on six semiconductors with 4f electrons in the core, HSE06's gap was narrower than the measured one, mostly an edge of absorption, by 0.35 eV on average and by up to 0.6.", "The remaining notes are on the crystal's structure and ground state.", "Pm is calculated as trivalent, with its 4f electrons held in the core, so their moment and levels are left out. Its PAW file is pslibrary's, regenerated with an added f projector that was set by agreement with VASP.", "The gap in r²SCAN+rVV10 is usually too narrow, but the 4f levels that are left out, above all Pr's and Tb's, can really lie inside a wide gap, and make the real one narrower still."], "values": {"refractive_index_at_long_wavelengths": 2.33, "electronic_permittivity": 5.44, "refractive_index_at_589_nm": 2.46, "refractive_index_at_589_nm_by_polarisation": {"along a": 2.49, "along b": 2.44, "along c": 2.46}, "birefringence_at_long_wavelengths": 0.044, "birefringence_at_589_nm": 0.055, "abbe_number": null, "onset_of_direct_absorption_at_1_per_μm_eV": 2.73, "onset_above_band_gap_eV": 0.13, "onset_of_direct_absorption_at_10_per_μm_eV": 3.73, "direct_absorption_at_589_nm_per_μm": 0, "efficiency_of_an_ideal_solar_cell_0.5_μm_thick_by_direct_absorption_percent": 8.3}, "structure": {"cell": {"a": 4.171, "b": 18.103, "c": 12.892}, "sites": [["Ba", "4a", 0, 0.1135, 0], ["Ba", "4a", 0, 0.1324, 0.3705], ["Pm", "4a", 0, 0.2126, 0.6657], ["In", "4a", 0, 0.4532, 0.2415], ["S", "4a", 0, 0.0483, 0.6342], ["S", "4a", 0, 0.2889, 0.0229], ["S", "4a", 0, 0.3179, 0.3129], ["S", "4a", 0, 0.3614, 0.6826], ["S", "4a", 0, 0.494, 0.9128]], "relaxed_in": "r²SCAN+rVV10", "starting_structure": "a calculated one from the Alexandria database"}, "ground_state": {"method": "r²SCAN+rVV10", "program": "our DFT code", "energy_above_hull_meV_per_atom": 8, "magnetic_order_without_4f_moments": "none"}, "notes_on_the_results": {"notes": ["Every transition is moved up by 0.58 eV, which makes the least direct gap 2.60 eV, as in HSE06. That is also its band gap.", "The transition across r²SCAN+rVV10's least direct gap, at Γ, is allowed: its Kane energy 2|p|²/m is 1.12 eV, as a mean over polarisations (0.00 along a, 3.4 along b and 0.00 along c). Another strong transition lies only 0.14 eV higher, and isn't counted.", "Some polarisation reaches 1 per μm at 2.62 eV, and at 2.78 eV all of them do, a spread of 0.16 eV. By axis, it is first reached at 2.78 eV along a, 2.62 eV along b and 2.76 eV along c.", "Up to 10 eV, the mean ε₂, smoothed by 0.1 eV, has a peak of 8.5 at 6.8 eV.", "The mean index rises by 0.1332 from 656 to 486 nm, for an Abbe number of 11.0, which doesn't count, since the crystal absorbs at or near those wavelengths.", "Sunlight (AM1.5G) offers 5.0 mA/cm² above the band gap of 2.60 eV, of which a film 500 nm thick on a mirror, with no reflection at its front, absorbs 3.9. With only the radiative loss of a perfect absorber with that gap, a film's efficiency would be 8.3%."]}, "run_times": {"this_property": ["Our DFT code, HSE06 single point with band energies (18 atoms, 20 k-points, bands at 3 k-points): 4.3 min on 16 vCPUs (Intel Xeon).", "Our DFT code, r²SCAN+rVV10 single point with independent-particle optics (18 atoms, 40 k-points, 20-point k-mesh for the optics, 191 bands, k·p interpolation between the k-points): 4.6 min on 4 vCPUs (Intel Xeon).", "Our DFT code, r²SCAN+rVV10 single point with independent-particle optics (18 atoms, 40 k-points, 1 k-point for the optics, 63 empty bands): 2.5 min on 4 vCPUs (Intel Xeon).", "Together these used 97 vCPU-minutes."]}}